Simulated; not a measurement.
{"step": "CO2* → CO* + O*", "face": "Ti₅Si₃(0001)", "about": "Part of a network of reactions for the thermal atomic layer deposition of Ti5Si3 on itself. The slab was cut from the crystal at rev-vdW-DF2's lattice (a = 7.444, c = 5.105 Å), and is 7.7 Å thick, with its lowest 53% of atoms held and Si and Ti outermost. In rev-vdW-DF2 it had the lowest surface energy of 13 endings of 3 low-index faces that aren't polar, each in its smallest cell, at chemical potentials midway between those of the film's equilibria with its two neighbouring solids. It's a magnet in rev-vdW-DF2, with up to 0.3 μB on an atom, and the learned potentials that proposed its structures take no spin. In rev-vdW-DF2's tests of this slab with Cl, CO and an adatom, a finer k-mesh than the energies' moved an energy of adsorption by up to 0.005 eV (0.2%), and more held layers by 0.08 eV (3.8%), where the percentages are of those energies' mean size. The moments lie in the slab's held underside, and the calculated crystal has none. They vary by a few μB a cell with the method and the k-mesh, at little cost in energy. r²SCAN+rVV10 would make the clean slab a stronger magnet, and 10 meV an atom lower than without spin, but that state isn't used.", "method": "Plane-wave PAW DFT in our DFT code. rev-vdW-DF2 made the structures and vibrations, from starts that learned potentials proposed, and r²SCAN+rVV10, optB88-vdW and RPBE are single points on those structures. optB88-vdW is close kin to rev-vdW-DF2, so their agreement shows little, and RPBE has no dispersion, so it binds large fragments too weakly. A star marks what is adsorbed. Each fragment is alone in its cell on a clean face, where a film that grows is crowded and rough. Energies are electronic, with no zero-point energy unless they say so. The slab is Ti54Si36, with its lowest 48 atoms held, in a cell of 1.44 nm² by 25 Å, with a dipole correction. Its k-mesh is 2×2 shifted for structures and 3×3 shifted for energies, which are extrapolated from a Gaussian smearing of 0.2 eV. Each energy had a search for lower electronic states. rev-vdW-DF2's also tested for a magnet, and the other methods have spin only where it found one. Wavenumbers are with the slab held still, so by the reduced mass the stretch of a bond to one of its atoms is too low, by up to about half where that atom is much the lighter. Reactants and products are each at their lowest found, and apart, from runs that aren't among those timed here. Free molecules and solids were relaxed in rev-vdW-DF2 too, in cells and meshes of their own, and each method has one cutoff for them and the slab. Atoms count as bonded within 1.22 times the sum of their covalent radii plus 0.1 Å, and hollows of different stacking aren't told apart.", "search": "The learned potential PET-MAD began 18 scans and 40 guesses with the bonds half made, and refined the lowest, which it also tried at 24 other places. Another learned potential climbed from 32 copies of the lowest tops. DFT tried 2 of the lowest paths, and a lower one may exist. Moves between sites and conformers are taken to be faster than the step. One calculator jumped between all these structures, which is the likely cause of any warning on its trajectory's energy.", "known_errors": ["Against 15 barriers of small molecules on Ru, Rh, Ir and NiAl, derived from measurements (three are those of functionals that match molecular beams, one of them RPBE), the mean absolute error was 0.41 eV (46% of the mean size) in rev-vdW-DF2, 0.50 (55%) in r²SCAN+rVV10, 0.35 (39%) in optB88-vdW and 0.16 (18%) in RPBE. On average rev-vdW-DF2 put the 7 from the gas 0.56 eV (77%) too low, the 5 splittings on the surface 0.29 eV (31%) too low and the 3 recombinations 0.28 eV (22%) too high. In rev-vdW-DF2, 29 differences between them of over 0.2 eV (0.87 on average) were 58% off, and 86% had the right sign. So rev-vdW-DF2 missed our pass mark (0.2 eV and 25%, with differences under 50% off and 85% right in sign). RPBE met it. Trends between faces are barely tested. No measured case had a halogen, a precursor or a large ligand, or was on Mo or a silicide.", "A random 162 steps were searched again on PET-MAD alone, about three times as hard and from another seed. In rev-vdW-DF2 its top was over 0.1 eV lower (about 14% of a typical barrier) in 24, and that much higher in 11. Only 10 of the lower ones were converged saddles that lead to the products, and those were at most 0.5 eV lower.", "As a test of the program alone, VASP made r²SCAN+rVV10 single points on the same structures for 1099 steps of smaller fragments without spin. Its barriers differed from our DFT code's by a mean 0.004 eV (0.6% of their mean size), and by at most 0.03."], "outcome": "The top is a saddle that was converged on DFT's forces, with a negative curvature along its mode. DFT relaxations from its two sides gave the structures before and after it. Those could stop at 0.05 eV/Å, so either may be a shelf and no true minimum. The saddle's mode hardly changes the reacting C–O distance, so it's mainly another motion, such as a turn, a slide or an approach to the slab.", "top_above_the_reactants_eV": {"rev-vdW-DF2": 0.48, "r²SCAN+rVV10": 0.56, "optB88-vdW": 0.49, "RPBE": 0.79, "range": "0.31 eV, 53% of their mean size (0.08 eV without RPBE)"}, "top_above_the_free_molecule_eV": {"rev-vdW-DF2": -1.78, "r²SCAN+rVV10": -1.9, "optB88-vdW": -1.76, "RPBE": -0.67, "range": "1.23 eV, 81% of their mean size (0.14 eV without RPBE)", "signs": "agree"}, "reaction_energy_eV": {"rev-vdW-DF2": -3.1, "r²SCAN+rVV10": -3.12, "optB88-vdW": -3.14, "RPBE": -2.23, "range": "0.91 eV, 31% of their mean size (0.04 eV without RPBE)", "signs": "agree"}, "rates": {"about": "By transition-state theory, at kT/h over the highest in free energy of the top and the two sides, with no tunnelling, diffusion or count of equivalent paths. Where two fragments meet, a constant is per site, and is to be multiplied by both coverages. The adsorbate's atoms vibrate harmonically on a rigid slab, with imaginary modes and those under 50 cm⁻¹ raised to that, which understates the entropy of what is loosely bound.", "°C": [200, 300, 400], "forward": {"rev-vdW-DF2_zero_point_change_to_the_top_eV": -0.06, "rev-vdW-DF2_prefactor_over_the_top_at_300_°C_per_s": "3.4e+12", "log10_rate_constant_per_s": {"rev-vdW-DF2": [8.0, 8.8, 9.4], "r²SCAN+rVV10": [7.2, 8.1, 8.8], "optB88-vdW": [7.8, 8.7, 9.3], "RPBE": [4.7, 6.1, 7.1], "range": [3.3, 2.7, 2.3], "range_without_RPBE": [0.8, 0.7, 0.6]}}, "backward": {"rev-vdW-DF2_zero_point_change_to_the_top_eV": -0.01, "rev-vdW-DF2_prefactor_over_the_top_at_300_°C_per_s": "5.9e+12", "log10_rate_constant_per_s": {"rev-vdW-DF2": [-25.2, -18.6, -13.9], "r²SCAN+rVV10": [-26.3, -19.4, -14.6], "optB88-vdW": [-25.9, -19.1, -14.4], "RPBE": [-19.3, -13.7, -9.8], "range": [7.0, 5.7, 4.8], "range_without_RPBE": [1.1, 0.8, 0.7]}}, "from_the_gas": {"about": "Of an ideal gas that is trapped at every collision, and then either leaves or takes this step, on 15 sites a nm².", "collisions_per_site_and_s_at_10_Pa": [12000.0, 11000.0, 10000.0], "log10_chance_per_collision": {"rev-vdW-DF2": [0.0, 0.0, 0.0], "r²SCAN+rVV10": [0.0, 0.0, 0.0], "optB88-vdW": [0.0, 0.0, 0.0], "RPBE": [0.0, 0.0, 0.0], "range": [0.0, 0.0, 0.0], "range_without_RPBE": [0.0, 0.0, 0.0]}}}, "in_rev-vdW-DF2": {"apart": {"CO2*": "O to 1 Ti (×2); C to 2 Ti", "CO*": "C to 3 Ti; O to 2 Ti", "O*": "O to 6 Ti"}, "along_the_path": {"before": {"eV_against_the_top_on_the_structures_mesh": -0.27, "parting_C2–O3_Å": 1.31, "bonded": "O to 1 Ti; C to 3 Ti; O to 2 Ti"}, "top": {"eV_against_the_top_on_the_structures_mesh": 0.0, "parting_C2–O3_Å": 1.42, "bonded": "O to 1 Ti; C to 2 Ti; O to 2 Ti"}, "after": {"eV_against_the_top_on_the_structures_mesh": -1.81, "parting_C2–O3_Å": 2.91, "bonded": "C to 1 Ti; O to 3 Ti"}}, "at_the_top": {"bonds_to_the_slab_Å": {"O1–Ti(s)": [2.03], "C2–Ti(s)": [2.08, 2.26], "O3–Ti(s)": [1.96, 2.08]}, "own_bonds_Å": {"O1–C2": 1.29, "C2–O3": 1.42}, "bader_charge_e": "not given, as its basins were doubtful", "work_function_eV": {"clean": 4.54, "with_it": 4.81}, "d_band_centre_of_the_bonded_atoms_when_clean_eV": 0.95, "moment_of_the_cell_μB": {"clean": 2.07, "with_it": 1.38}, "largest_move_of_a_slab_atom_Å": 0.34, "wavenumbers_cm-1": "75i 223 251 278 326 444 624 665 1289", "structure_Å": "O1 0.00 0.00 1.91; C2 -1.16 -0.16 1.38; O3 -1.46 -1.51 1.07; Ti(s) 0.62 -0.18 -0.02; Ti(s) -2.63 -0.24 -0.09; Ti(s) -1.10 -2.96 -0.21"}}, "notes": ["No barrier was sought between the gas and its adsorbed state."], "doubts": ["Some of these results are doubtful; see the notes after them."], "notes_on_the_results": {"doubts": ["CO2* has no spin in r²SCAN+rVV10, which would make the slab a stronger magnet. Its energy includes rev-vdW-DF2's change with spin less the clean slab's, of -0.02 eV.", "CO2* had the program's warning on its electronic state: unconfirmed state.", "CO* has no spin in r²SCAN+rVV10, which would make the slab a stronger magnet. Its energy includes rev-vdW-DF2's change with spin less the clean slab's, of -0.01 eV.", "CO* had the program's warning on its electronic state: unconfirmed state.", "O* has no spin in r²SCAN+rVV10, which would make the slab a stronger magnet. Its energy includes rev-vdW-DF2's change with spin less the clean slab's, of -0.02 eV.", "O* had the program's warning on its electronic state: unconfirmed state.", "O* has an atom of O sunk below the slab's outer ones, and lies 0.24 eV in rev-vdW-DF2 under its lowest pose without that. Sites under a face weren't sought, so another face's or fragment's may have been missed.", "The top has no spin in r²SCAN+rVV10, which would make the slab a stronger magnet. Its energy includes rev-vdW-DF2's change with spin less the clean slab's, of -0.01 eV.", "The top had the program's warning on its electronic state: unconfirmed state."]}, "run_times": ["a search for a fragment's poses with the learned potential PET-MAD (93 atoms): 1,000 s on 16 vCPUs (Intel Xeon).", "a search for a step's saddles with the learned potential PET-MAD (93 atoms): 876 s on 16 vCPUs (Intel Xeon).", "rev-vdW-DF2 search for a saddle and its ends in our DFT code, with the learned potential PET-MAD choosing the steps, 2 runs (93 atoms): 942 to 11,251 s each on 16 vCPUs (AMD EPYC, Intel Xeon).", "rev-vdW-DF2 relaxation of a slab in our DFT code (90 atoms): 360 s on 16 vCPUs (AMD EPYC).", "rev-vdW-DF2 single point on a slab in our DFT code, with a search for lower electronic states, 5 runs (90 to 93 atoms): 38 to 9,352 s each on 16 vCPUs (AMD EPYC, Intel Xeon).", "r²SCAN+rVV10 single point on a slab in our DFT code, with a search for lower electronic states, 2 runs (90 to 93 atoms): 334 to 571 s each on 16 vCPUs (Intel Xeon).", "optB88-vdW single point on a slab in our DFT code, with a search for lower electronic states, 2 runs (90 to 93 atoms): 889 to 1,277 s each on 16 vCPUs (AMD EPYC).", "RPBE single point on a slab in our DFT code, with a search for lower electronic states, 2 runs (90 to 93 atoms): 1,175 to 1,416 s each on 16 vCPUs (AMD EPYC).", "searches for saddles and their ends with a learned potential, and not DFT (93 atoms): 27 s on one shared H100.", "rev-vdW-DF2 force constants of an adsorbate by finite differences in our DFT code (93 atoms): 1,549 s on 16 vCPUs (Intel Xeon)."]}